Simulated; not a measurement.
{"formula": "La2IrPd3Sn4", "space_group": "P-4m2", "property": "Bader charges", "method": {"name": "r²SCAN, with Bader's analysis of the density", "program": "our DFT code", "known_error": "In our tests on over 100 crystals, our DFT code's and VASP's mean charges of an element differed by 0.01 e in the median, and by about 0.3 e at most, in perchlorates, where our DFT code's match a calculation with all the electrons."}, "notes": ["Sites are numbered by element in the order of the structure's list, and are given only where an element's atoms differ by 0.05 e or more.", "A Bader charge is not an oxidation state: in a salt it's usually smaller, and in an alloy it also counts how the atoms share the space.", "Our own script averages the atoms' charges, and gives any maximum of the density on a bond between two like atoms of a non-metal or metalloid to those atoms.", "Electrons between the atoms, as in an electride, count as an atom's unless the density has a maximum there.", "The values leave out spin–orbit coupling."], "structure": {"cell": {"a": 4.579, "c": 10.744}, "sites": [["La", "2g", 0, 0.5, 0.2428], ["Ir", "1a", 0, 0, 0], ["Pd", "1b", 0.5, 0.5, 0], ["Pd", "2g", 0, 0.5, 0.6314], ["Sn", "1c", 0.5, 0.5, 0.5], ["Sn", "1d", 0, 0, 0.5], ["Sn", "2g", 0, 0.5, 0.8747]], "relaxed_in": "r²SCAN", "starting_structure": "a calculated one from the Alexandria database"}, "values": {"mean_charges_e": {"La": 1.62, "Ir": -1.23, "Pd": -0.94, "Sn": 0.2}, "charges_of_unlike_sites_e": {"Pd1": -0.69, "Pd2": -1.06, "Sn1": 0.15, "Sn2": 0.14, "Sn3": 0.26}, "mean_basin_volumes_Å3": {"La": 23.2, "Ir": 25.1, "Pd": 22.4, "Sn": 21.7}}, "ground_state": {"method": "r²SCAN", "program": "our DFT code", "energy_above_hull_meV_per_atom": 29, "magnetic_order": "none"}, "run_times": {"this_property": ["Our DFT code, r²SCAN single point with Bader charges (10 atoms, 384 k-points): 44 s on 4 vCPUs (AMD EPYC)."]}}